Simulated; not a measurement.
{"formula": "TaI5Cl6", "space_group": "P-1", "property": "relaxed structure and formation energy", "method": {"name": "r²SCAN+rVV10", "program": "dft", "known_error": "On crystals of molecules or chains in our tests, it missed measured formation enthalpies by 0.07 eV per atom and volumes by 3% on average. Its competing phases and elements may have used any of our builds. Put on one zero, their energies agreed within 0.13 meV per atom in nine of ten, but about one magnetic run in fifty ended in another state."}, "notes": ["The values with spin–orbit coupling rest on a further run, with no atom moved. All the others leave it out.", "The hull is built from a list of measured and predicted phases of these elements, in the same method. Most of those were relaxed by a learned potential and then loosely by DFT, which in a few left the potential's cell as it was.", "In our tests the cohesive energies of 22 transition metals missed by 0.4 eV per atom on average, and a compound carries its elements' errors in proportion.", "The cohesive energy is relative to free atoms, and not to free molecules.", "A label such as I1 counts that element's sites, in the structure's order.", "The formation energy is relative to bcc Ta, solid I₂ and Cl₂ molecules."], "caution": "Some of these results are doubtful; see the notes after them.", "values": {"formation_energy_eV_per_atom": -0.865, "energy_above_hull_meV_per_atom": 8, "cohesive_energy_eV_per_atom": 2.82, "band_gap_eV": 1.34, "gap_is_direct": false, "least_direct_gap_eV": 1.48, "density_g_per_cm3": 4.16, "volume_Å3_per_atom": 34.19, "magnetic_order": "none", "formation_energy_with_spin_orbit_eV_per_atom": -0.866, "band_gap_with_spin_orbit_eV": 1.25, "least_direct_gap_with_spin_orbit_eV": 1.42, "dimensions_of_bonding": 0, "is_polar": false, "nearest_neighbours_Å": {"Ta–Cl": 2.34, "I–I": 2.72}, "neighbours": {"Ta": "6 Cl (2 at 2.34, 2 at 2.35 and 2 at 2.38 Å) [TaCl₆ octahedron]", "I1": "2 I at 2.94 Å (180° apart)", "I2": "2 I at 2.72 and 2.94 Å (108° apart)", "I3": "1 I at 2.72 Å and 1 Cl at 2.98 Å (I–I–Cl 172°)", "Cl1 and Cl2": "1 Ta at 2.34 to 2.35 Å", "Cl3": "1 Ta at 2.38 Å and 1 I at 2.98 Å (Ta–Cl–I 109°)"}, "lowest_mixture_of_other_formulas": [{"formula": "TaCl5", "space_group": "C2/m", "share_of_atoms": 0.5, "formation_energy_eV_per_atom": -1.654, "structure_is_from": "the Materials Project"}, {"formula": "I3Cl", "space_group": "Pmmn", "share_of_atoms": 0.333, "formation_energy_eV_per_atom": -0.137, "structure_is_by_analogy": true}, {"formula": "I2", "share_of_atoms": 0.167}], "energy_above_that_mixture_meV_per_atom": 8}, "structure": {"cell": {"a": 6.546, "b": 8.467, "c": 7.688, "alpha": 103.47, "beta": 96.94, "gamma": 92.18}, "sites": [["Ta", "1a", 0, 0, 0], ["I", "1g", 0, 0.5, 0.5], ["I", "2i", 0.3909, 0.549, 0.7444], ["I", "2i", 0.4447, 0.7445, 0.2869], ["Cl", "2i", 0.0815, 0.27, -0.0065], ["Cl", "2i", 0.2781, 0.9182, 0.841], ["Cl", "2i", 0.2171, 1.0416, 0.2814]], "relaxed_in": "r²SCAN+rVV10", "before_relaxation": {"source": "a guess, made by putting other elements into another crystal's structure, and relaxing or resizing it with learned potentials", "space_group": "P-1", "cell": {"a": 7.592, "b": 7.954, "c": 8.472, "alpha": 92.06, "beta": 111.18, "gamma": 94.05}, "sites": [["Ta", "1a", 0, 0, 0], ["I", "1g", 0, 0.5, 0.5], ["I", "2i", 0.3787, 0.5845, 0.7579], ["I", "2i", 0.4432, 0.6959, 0.2697], ["Cl", "2i", 0.0817, 0.2899, 0.0073], ["Cl", "2i", 0.2194, 0.9471, 0.8708], ["Cl", "2i", 0.2413, 0.9902, 0.2768]]}}, "notes_on_the_results": {"notes": ["DFT reaches this structure both by itself and after a learned potential has taken the relaxation's first steps. No distortion of lower symmetry was looked for, except any that an order of spins or orbitals brings, so the crystal may be unstable against one.", "The crystal's relaxation moved far from the starting structure.", "The strongest bonds, judged by their lengths, form separate TaCl₆ and I₅ groups, and the shortest contact between those is I–Cl at 2.98 Å.", "Another structure of this formula, one built by analogy with a form of SbI₅Cl₆, in space group P-1 too but with its atoms arranged differently, lies 9 meV per atom above the crystal.", "No moments survive from a start with parallel spins.", "The band gap is indirect, from a point near k = (0.05, 0.04, 0.16) to the zone-boundary point k = (0.5, 0, −0.5). The least direct gap lies at a point near k = (0.08, 0.08, 0.17). Here k is in the reciprocal axes of the conventional cell.", "In our tests on crystals of molecules, so narrow a gap in r²SCAN+rVV10 was typically 25 to 40% narrower than HSE06's."]}, "run_times": {"relaxation_and_ground_state": ["The learned potential PET-MAD, first guess at the structure, which DFT may not use (12 atoms): 12 s on 4 vCPUs (AMD EPYC).", "r²SCAN+rVV10 single point, 2 runs (12 atoms, spin-polarised): 29 s (24 k-points) and 30 s (3×3×3 k-mesh) on 16 vCPUs (Intel Xeon).", "r²SCAN+rVV10 single point (12 atoms, 18 k-points): 14 s on 4 vCPUs (Intel Xeon).", "r²SCAN+rVV10 relaxation, 7 runs (12 atoms): from 6 s (24 k-points, 2 steps) to 32 s (24 k-points, 16 steps) on 16 vCPUs (Intel Xeon), summing to 1.7 min.", "r²SCAN+rVV10 single point with band energies, 2 runs (12 atoms, 24 k-points): 18 s (bands at 106 k-points) and 19 s (bands at 53 k-points) on 16 vCPUs (Intel Xeon).", "r²SCAN+rVV10+SOC single point with band energies (12 atoms, 18 k-points, bands at 14 k-points): 21 s on 16 vCPUs (Intel Xeon).", "Together these used 60 vCPU-minutes."]}}